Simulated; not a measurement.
{"formula": "Y2O2S", "space_group": "P-3m1", "property": "phonon spectrum", "method": {"name": "harmonic phonons by finite displacements in r²SCAN", "program": "The DFT code for the forces and phonopy 4.13 for the interpolation, with our own scripts for the force constants and sums", "known_error": "In our tests of r²SCAN on insulators without moments, the highest optical frequency at Γ, without any longitudinal shift, was typically 1.3% from the measured one (91 crystals) and the entropy at 298 K 1.2% (62), with nine in ten within about 6 and 4%, but one soft polar mode was 30% too low."}, "notes": ["The force constants are from frozen waves at 8 distinct wavevectors, on a superlattice that is at least 13 Å across.", "The LO–TO splitting is from Born charges and ε∞ found by perturbation theory with r²SCAN.", "The optical frequencies at Γ are without the shift of the longitudinal modes.", "The sums over the modes are given whether or not the crystal survives to each temperature, and leave out anharmonicity and thermal expansion.", "An instability between the calculated wavevectors could be missed, as could a weak one to a uniform strain.", "The Debye temperature is that of a Debye spectrum with the same mean frequency, and can lie far from the usual one, which rests on the sound waves.", "The dispersion's lines are in the reciprocal axes of the conventional cell, and run from Γ up to the wave that doubles the primitive cell. A point with * is interpolated, which is least sure for the lowest branches, and can make a real mode imaginary. At ζ = 0 the longitudinal modes have their shift for that direction.", "The remaining notes are on the crystal's structure and ground state.", "The gap in r²SCAN is typically 20 to 30% too narrow, by our tests."], "values": {"has_imaginary_modes": false, "highest_frequency_cm-1": 571, "optical_frequencies_at_gamma_cm-1": [141, 141, 209, 209, 255, 256, 374, 374, 437, 437, 443, 470], "highest_longitudinal_frequency_at_gamma_cm-1": 570, "frequencies_at_zone_boundary_cm-1": {"A": [81, 81, 114, 114, 138, 187, 210, 210, 354, 379, 379, 434, 434, 468, 571], "L": [118, 131, 167, 169, 217, 233, 250, 259, 282, 335, 364, 366, 445, 506, 529], "M": [124, 157, 161, 162, 224, 236, 243, 254, 264, 333, 366, 370, 444, 499, 539]}, "dispersion_cm-1": {"(ζ, 0, 0)": {"ζ = 0": [0, 0, 0, 141, 141, 209, 241, 255, 256, 374, 437, 437, 443, 470, 540], "ζ = 1/8*": [45, 51, 83, 145, 160, 212, 239, 253, 255, 370, 400, 437, 456, 474, 542], "ζ = 1/4": [83, 96, 153, 154, 197, 217, 225, 251, 257, 354, 368, 428, 441, 495, 541], "ζ = 3/8*": [112, 132, 159, 179, 222, 225, 236, 246, 262, 338, 356, 396, 445, 501, 538], "ζ = 1/2": [124, 157, 161, 162, 224, 236, 243, 254, 264, 333, 366, 370, 444, 499, 539]}, "(ζ, ζ, 0)": {"ζ = 0": [0, 0, 0, 141, 141, 209, 241, 255, 256, 374, 437, 437, 443, 470, 540], "ζ = 1/6*": [101, 107, 159, 172, 203, 221, 223, 251, 254, 353, 363, 412, 445, 503, 535], "ζ = 1/4": [136, 143, 162, 207, 221, 235, 240, 247, 248, 336, 350, 378, 457, 513, 520], "ζ = 1/3*": [151, 151, 160, 227, 232, 232, 244, 244, 247, 329, 355, 355, 466, 513, 513], "ζ = 1/2": [124, 157, 161, 162, 224, 236, 243, 254, 264, 333, 366, 370, 444, 499, 539]}, "(0, 0, ζ)": {"ζ = 0": [0, 0, 0, 141, 141, 209, 209, 255, 339, 374, 374, 437, 437, 470, 570], "ζ = 1/8*": [26, 26, 41, 139, 139, 209, 209, 248, 342, 375, 375, 437, 437, 469, 570], "ζ = 1/4*": [50, 50, 81, 131, 131, 210, 210, 228, 348, 376, 376, 436, 436, 469, 571], "ζ = 3/8*": [71, 71, 117, 121, 121, 203, 210, 210, 353, 378, 378, 434, 434, 469, 571], "ζ = 1/2": [81, 81, 114, 114, 138, 187, 210, 210, 354, 379, 379, 434, 434, 468, 571]}}, "density_of_states": {"bin_width_cm-1": 40, "percent_of_modes": [0, 1, 5, 13, 8, 16, 16, 0, 10, 7, 4, 6, 7, 6, 0]}, "mean_frequency_cm-1": 288, "mean_frequency_by_element_cm-1": {"Y": 187, "O": 411, "S": 242}, "debye_temperature_of_the_mean_frequency_K": 552, "widest_gap_cm-1": 0, "zero_point_energy_meV_per_atom": 53.6, "vibrational_free_energy_meV_per_atom": {"50 K": 53, "100 K": 52, "200 K": 42, "298 K": 24, "600 K": -72, "1000 K": -256}, "vibrational_entropy_J_per_K_mol_atoms": {"50 K": 1.0, "100 K": 4.9, "200 K": 14.2, "298 K": 21.9, "600 K": 37.7, "1000 K": 50.1}, "isochoric_heat_capacity_J_per_K_mol_atoms": {"50 K": 2.7, "100 K": 9.2, "200 K": 17.5, "298 K": 20.9, "600 K": 23.8, "1000 K": 24.5}, "isochoric_specific_heat_at_298_K_J_per_g_K": 0.432, "mean_on_site_force_constant_N_per_m": {"Y": 215, "O": 169, "S": 117}, "rms_displacement_along_one_axis_at_298_K_Å": {"Y": 0.064, "O": 0.074, "S": 0.074}, "rms_displacement_along_one_axis_at_0_K_Å": {"Y": 0.034, "O": 0.054, "S": 0.048}, "rms_displacement_by_axis_at_298_K_Å": {"Y": {"c": 0.064, "perpendicular to c": 0.063}, "O": {"c": 0.072, "perpendicular to c": 0.074}, "S": {"c": 0.07, "perpendicular to c": 0.075}}}, "structure": {"cell": {"a": 3.792, "c": 6.6}, "sites": [["Y", "2d", "1/3", "2/3", 0.2831], ["O", "2d", "1/3", "2/3", 0.6292], ["S", "1a", 0, 0, 0]], "relaxed_in": "r²SCAN", "starting_structure": "a calculated one from the Materials Project"}, "ground_state": {"method": "r²SCAN", "program": "dft", "energy_above_hull_meV_per_atom": 0, "magnetic_order": "none"}, "notes_on_the_results": {"notes": ["The zone's boundary is listed only where a wave doubles the cell. The softest mode there has 87% of its kinetic energy on Y and 13% on O, and moves the atoms mostly perpendicular to c. Y moves furthest.", "The spectrum has no gap wider than 6 cm⁻¹."]}, "run_times": {"this_property": ["r²SCAN single point, 22 runs: from 6 s (5 atoms, 192 k-points) to 21 s (10 atoms, 96 k-points) on 4 vCPUs (AMD EPYC), summing to 5.3 min.", "r²SCAN single point, 19 runs (20 atoms, 48 k-points): 9 to 17 s each on 16 vCPUs (AMD EPYC), summing to 3.7 min.", "r²SCAN DFPT permittivity and Born charges with their ground state (5 atoms, 144 k-points, further k-points of its own for the field's response): 10 s on 4 vCPUs (AMD EPYC).", "phonopy, phonon spectrum and thermal properties from given force constants (5 atoms): 2 s on 4 vCPUs (AMD EPYC).", "phonopy, phonon density of states from given force constants (5 atoms): 2 s on 4 vCPUs (AMD EPYC).", "phonopy, phonon dispersion from given force constants (5 atoms): 1 s on 4 vCPUs (AMD EPYC).", "Together these used 82 vCPU-minutes."]}}